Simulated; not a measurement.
{"formula": "YScN2", "space_group": "R-3m", "property": "Bader charges", "method": {"name": "r²SCAN, with Bader's analysis of the density", "program": "our DFT code", "known_error": "In our tests on over 100 crystals, our DFT code's and VASP's mean charges of an element differed by 0.01 e in the median, and by about 0.3 e at most, in perchlorates, where our DFT code's match a calculation with all the electrons."}, "notes": ["A Bader charge is not an oxidation state: in a salt it's usually smaller, and in an alloy it also counts how the atoms share the space.", "Our own script averages the atoms' charges, and gives any maximum of the density on a bond between two like atoms of a non-metal or metalloid to those atoms."], "caution": "The crystal's structure or ground state is in some doubt; see the notes after the results.", "values": {"mean_charges_e": {"Y": 1.94, "Sc": 1.9, "N": -1.92}, "mean_basin_volumes_Å3": {"Y": 12.4, "Sc": 9.1, "N": 15.2}}, "structure": {"cell": {"a": 3.326, "c": 16.288}, "sites": [["Y", "3a", 0, 0, 0], ["Sc", "3b", 0, 0, 0.5], ["N", "6c", 0, 0, 0.2452]], "relaxed_in": "r²SCAN", "starting_structure": "a calculated one from the Materials Project"}, "ground_state": {"method": "r²SCAN", "program": "our DFT code", "energy_above_hull_meV_per_atom": 59, "magnetic_order": "none"}, "notes_on_the_results": {"notes": ["The remaining notes are on the crystal's structure and ground state.", "In r²SCAN, a gap as narrow as this crystal's is often half the real one, or less."]}, "run_times": {"this_property": ["Our DFT code, r²SCAN single point with Bader charges (4 atoms, 864 k-points): 3 s on 4 vCPUs (AMD EPYC)."]}}